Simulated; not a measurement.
{"formula": "MnGe(SO4)3", "space_group": "R3c", "property": "altermagnetism and spin splitting", "method": {"name": "r²SCAN+U (U = 1.7 eV on Mn)", "program": "dft", "known_error": "Its classing of a given order agreed with a second analysis for all 137 antiferromagnets in our tests, and r²SCAN overstated the largest splitting by 40% in the one metal that we set against photoemission (Yang et al., arXiv:2405.12575)."}, "notes": ["These values belong to the calculated collinear order, which may well not be the real one, and another order would have others.", "In the calculated order, spins are opposed in all of the Mn–Mn pairs at 6.06 Å and in none at 8.07 Å. The real crystal's pattern can be another.", "The remaining notes are on the crystal's structure and ground state.", "In our tests on oxides of divalent Mn or Ni, the gap in r²SCAN with a U was mostly too narrow, by up to 1.8 eV.", "r²SCAN+U can choose the wrong magnetic order, or give one to a crystal that really has none."], "structure": {"cell": {"a": 8.067, "c": 23.255}, "sites": [["Mn", "6a", 0, 0, 0.0098], ["Ge", "6a", 0, 0, 0.2081], ["S", "18b", 0.0663, 0.3634, 0.2811], ["O", "18b", 0.0547, 0.2596, 0.9682], ["O", "18b", 0.0674, 0.2236, 0.5722], ["O", "18b", 0.1068, 0.2137, 0.2575], ["O", "18b", 0.2281, 0.1023, 0.6646]], "relaxed_in": "r²SCAN+U (U = 1.7 eV on Mn)", "starting_structure": "a guess, made by putting other elements into another crystal's structure, and relaxing or resizing it with learned potentials"}, "values": {"is_altermagnet": true, "largest_spin_moment_within_a_sphere_μB": 4.27, "wave_type": "g", "mean_splitting_in_the_top_1_eV_of_filled_states_eV": 0.003, "mean_splitting_in_the_bottom_1_eV_of_empty_states_eV": 0.0, "largest_splitting_in_those_filled_states_eV": 0.014, "is_clearly_below_other_sorts_of_order": false, "best_other_order_less_best_altermagnet_meV_per_magnetic_atom": 0.4}, "ground_state": {"method": "r²SCAN+U", "program": "dft", "energy_above_hull_meV_per_atom": 0, "magnetic_order": "antiferromagnetic"}, "notes_on_the_results": {"notes": ["It is an altermagnet, of g-wave type. No translation or inversion takes one spin's atoms to the other's, but a glide reflection does. So the two spins' bands are split, with a sign that changes across four surfaces through Γ. Of the orders that were searched, the best that isn't an altermagnet lies within 0.5 meV per Mn of it, which is too close to rank. That compares the best order of each sort on the structure and k-points of the search's rougher runs, and so leaves out what each gains by relaxing. An order that alternates from cell to cell is no altermagnet. For each of the 3 distinct ways to double the cell, the one that is most like this order was also run, with no atom moved from this order's own relaxed structure. The lowest of those, which alternates across the (012) planes, lies within 0.5 meV per Mn of it, which is too close to rank. The energy that is given for the best other order counts the lowest of the doubled cells too.", "The splittings leave out spin–orbit coupling, and are between each band and the same band of the other spin at its k-point. A mean splitting is over a mesh of 251 k-points that is skewed to keep off the planes where symmetry allows no splitting. The largest splitting found in the top 1 eV of the filled states is 0.014 eV, between −0.03 and −0.01 eV from the valence top, at a point near k = (0.18, 0.25, 0.39). Bands are paired in order of energy, which understates a splitting where they cross. Here k is in the reciprocal axes of the conventional cell."]}, "run_times": {"this_property": ["r²SCAN+U single point with band energies (34 atoms, 108 k-points, bands at 125 k-points, spin-polarised): 1.9 min on 16 vCPUs (AMD EPYC).", "r²SCAN+U single point, 4 runs (spin-polarised): from 21 s (34 atoms, 4×4×4 k-mesh) to 48 s (68 atoms, 32 k-points) on 16 vCPUs (AMD EPYC), summing to 2.3 min.", "Together these used 67 vCPU-minutes."]}}